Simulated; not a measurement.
{"formula": "NiIr3", "space_group": "P4/mmm", "property": "orbital make-up of the electronic states", "method": {"name": "r²SCAN, with Löwdin's projections of the states", "program": "our DFT code", "known_error": "In our tests on 61 crystals, our DFT code and VASP agreed within 0.05 eV on a centre and 1 point on a share nine times in ten, but another choice of orbitals often changes a share by 10 to 60% of itself, and typically moves a centre by 0.1 eV, or by 0.3 for an early metal's d and 0.7 for a metal's p."}, "notes": ["Our DFT code projects the states on free atoms' orbitals, made orthogonal by Löwdin's method, and our own script averages over energy, so counts and shares are approximate.", "A shell's centre is the mean energy of the middle 80% of its filled states, over all its element's atoms, and its marks are the means around their 10% and 90% points. Its count includes its share of the bonds, so a formally empty shell has one too.", "Energies are from the Fermi level, and states are counted down to −12 eV. A shell may have gaps between its marks, so its centre is a mean and needn't be a level. Weight in a distant band can pull a mark far out, and the centre too.", "Densities of states are of both spins, and are converged to about 5%, except beside narrow peaks and in dips. Those at the Fermi level are averaged over about 0.1 eV, so beside a steep edge they take in its tail.", "The rest of the states lies in shells that aren't named, such as most elements' outer s, or in no orbital, as between the atoms. Most metals' empty p shells aren't projected on, so their neighbours' counts and shares take in part of that weight.", "These states are calculated without spin–orbit coupling, which would split Ir 5d."], "caution": "The crystal's structure or ground state is in some doubt; see the notes after the results.", "values": {"filled_shells": {"Ni 3d": {"electrons_per_atom": 8.7, "centre_eV": -2.03, "lower_mark_eV": -4.3, "upper_mark_eV": -0.5}, "Ir 5d": {"electrons_per_atom": 7.9, "centre_eV": -3.84, "lower_mark_eV": -6.8, "upper_mark_eV": -0.8}}, "states_at_the_fermi_level_per_eV_per_atom": 0.95, "mean_states_per_eV_per_atom_in_ranges_from_the_fermi_level": {"−1.5 to 0 eV": 1.29, "−0.3 to 0 eV": 1.15, "0 to 0.3 eV": 0.83, "0 to 1.5 eV": 0.94}, "shares_at_the_fermi_level_percent": {"Ir 5d": 64, "Ni 3d": 30, "the rest": 6}, "states_at_the_fermi_level_per_eV_per_atom_of_its_element": {"Ni 3d": 1.14, "Ir 5d": 0.81}}, "structure": {"cell": {"a": 2.705, "c": 7.282}, "sites": [["Ni", "1a", 0, 0, 0], ["Ir", "1b", 0, 0, 0.5], ["Ir", "2h", 0.5, 0.5, 0.2383]], "relaxed_in": "r²SCAN", "starting_structure": "a calculated one from the Alexandria database"}, "ground_state": {"method": "r²SCAN", "program": "our DFT code", "energy_above_hull_meV_per_atom": 33, "magnetic_order": "ferromagnetic", "kind_of_order_is_decided_in_this_method": false}, "notes_on_the_results": {"notes": ["Within 1.5 eV of the Fermi level the density of states, per eV and atom and averaged over about 0.1 eV, is highest (1.46) at the lower end of that range. Within 1.5 eV of the Fermi level it is lowest (0.37) at the upper end of that range.", "The remaining notes are on the crystal's structure and ground state.", "Another structure of this formula, one from the Materials Project in space group I4/mmm, lies 14 meV per atom below the crystal.", "The magnetic order is undecided, since the lowest states are too close to rank with confidence. DFT often gives a metal weak moments that the real one lacks, so this one's may not be real."]}, "run_times": {"this_property": ["Our DFT code, r²SCAN single point with density of states (4 atoms, 845 k-points, 5,184-point k-mesh for the density of states, spin-polarised): 47 s on 4 vCPUs (AMD EPYC).", "Our DFT code, r²SCAN single point with density of states (4 atoms, 3,200 k-points, 5,184-point k-mesh for the density of states, spin-polarised): 33 s on 16 vCPUs (AMD EPYC).", "Together these used 12 vCPU-minutes."]}}